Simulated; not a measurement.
{"formula": "Rb2InNpBr6", "space_group": "P2_1/c", "property": "magnetic ground state among collinear orders", "method": {"name": "r²SCAN+rVV10", "program": "dft", "known_error": "On compounds of Ce, Yb and the actinides in our tests, it told rightly whether a magnet has a net moment or is an antiferromagnet in 29 of 41, and gave moments to 30 of 43 that have no magnetic order."}, "notes": ["The moments are spins alone, and a site's is that within a sphere whose radius is about 0.4 of its atom's shortest bond.", "The values with spin–orbit coupling rest on a further run, with no atom moved and the spins started along c. All the others leave it out. A small change in an actinide's spin doesn't show that the coupling matters little.", "A partly filled 5f shell has several states in r²SCAN, and a calculation can end in one that is up to 0.1 eV per atom above the lowest, with another gap and another ranking of the magnetic orders.", "The moments on neptunium are the spins alone, without the orbital moment, which opposes the spin and is usually as large or larger. The real moments on neptunium, and their order, may be quite different, or they may vanish.", "r²SCAN puts the filled 5f levels of neptunium too high and the empty ones too low, so the real gap may be much wider than r²SCAN's, as it was by 1.5 to 2 eV in our tests of three dioxides.", "With spin–orbit coupling a gap in r²SCAN+rVV10 is usually too narrow, so it needn't be nearer the real one than the gap without."], "caution": "Some of these results are doubtful; see the notes after them.", "values": {"magnetic_order": "ferromagnetic", "kind_of_order_is_decided_in_this_method": false, "net_moment_μB_per_formula_unit": 4.0, "magnetisation_T": 0.12, "site_moments_μB": {"Np": 3.75}, "with_spin_orbit": {"sizes_of_spin_moments_μB": {"Np": 3.62}, "net_spin_moment_μB_per_formula_unit": 3.88}, "without_it_on_the_same_k_points": {"sizes_of_spin_moments_μB": {"Np": 3.75}, "net_spin_moment_μB_per_formula_unit": 4.0}, "list_of_orders": [{"order": "spins opposed in none of the Np–Np pairs at 7.60 Å and all at 7.93 Å", "energy_meV_per_magnetic_atom": -1.4}, {"order": "spins opposed in all of the Np–Np pairs at 7.60 Å and all at 7.93 Å", "energy_meV_per_magnetic_atom": -1.4}, {"order": "spins opposed in all of the Np–Np pairs at 7.60 Å and none at 7.93 Å", "energy_meV_per_magnetic_atom": -1.3}, {"order": "spins opposed in none of the Np–Np pairs at 7.60 Å and half at 7.93 Å", "energy_meV_per_magnetic_atom": -1.0}, {"order": "parallel spins", "energy_meV_per_magnetic_atom": 0}]}, "structure": {"cell": {"a": 7.6, "b": 8.713, "c": 13.258, "beta": 121.63}, "sites": [["Rb", "4e", 0.2036, 0.0956, 0.7504], ["In", "2a", 0, 0, 0], ["Np", "2d", 0.5, 0, 0.5], ["Br", "4e", 0.1323, 0.1687, 0.4467], ["Br", "4e", 0.2825, 0.7091, 0.4372], ["Br", "4e", 0.392, 0.0493, 0.2592]], "relaxed_in": "r²SCAN+rVV10", "starting_structure": "a calculated one from the Alexandria database"}, "ground_state": {"method": "r²SCAN+rVV10", "program": "dft", "energy_above_hull_meV_per_atom": 52}, "notes_on_the_results": {"notes": ["By their coarse meshes of k-points, the list's energies can be several meV off.", "The magnetic order is undecided, since the lowest states are too close to rank with confidence. One of them has opposed spins and no net moment, and the values are for another. The spins lie 7.6 Å or more apart and hardly couple, so they would be paramagnetic at all but the lowest temperatures.", "This is the lowest state found from 11 collinear starts. The list's distances and energies, per Np, are from rougher runs with fewer k-points, on the structure relaxed from parallel spins. With the full k-points, and relaxed only where that promised a gain, the best other state lies 0.1 meV per Np higher. In the rougher runs, an opposed order at −1.0 meV per Np has a gap in r²SCAN+rVV10 that is 0.08 eV wider than parallel spins'. The list leaves out further states, from −0.7 up."]}}